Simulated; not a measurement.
{"material": "amorphous Si₈₈La₁₂ oxynitride with 75% N", "family": "silicate glasses and oxynitrides", "design": {"base": "Si", "second": "La", "second_percent": 12, "third": null, "third_percent": 0, "fourth": null, "fourth_percent": 0, "nitrogen": 75}, "nominal_atomic_percent": {"La": 4.98, "N": 43.89, "O": 14.63, "Si": 36.5}, "method": "One cell of this glass, which learned potentials quenched from the melt and DFT then relaxed. One cell's values scatter about the glass's. Springs kept the hot anions from pairing. So fast a quench leaves more disorder than a real glass has, and the composition may really crystallise or unmix. VASP then calculated the cells in r²SCAN+rVV10 at one k-point, without spin. A cell counts as relaxed if no force is over 0.15 eV/Å. A learned potential proposes how the ions follow a strain or a field, and directions in which it slides are pinned. That can leave one cell's modulus a fifth too high. The moduli are Voigt's averages, an upper bound. Neighbours are counted within 1.32 times the cation's usual distance to its three nearest anions, and their means are over the cations. The mean bond length averages each kind of bond's median. The formation energy is from the elements' crystals and molecules, whose runs had their own cutoff and k-meshes, with no correction. The electrons' responses are plain r²SCAN's. The spectrum is of independent electrons on a finer mesh, with the empty bands raised by HSE06's shift. Tauc's line is fitted where α is 30,000 to 200,000 per cm, and no gap is given where it ends well below the cells' lowest transitions. The index is at 633 nm, from ε∞ in a finite field, with that spectrum's dispersion.", "check_against_measurements": {"summary": "Against measurements on dense films and bulk glasses of oxides and oxynitrides, this method's mean error, and its root-mean-square error in a change, were: density 1% low and 5% (45 cases); Young's modulus 18% low and 21% (29 cases); index 1% high and 3% (34 cases); dielectric constant κ 3% low and 37% (76 cases); Tauc gap 13% low and 23% (31 cases, and 1 with no value). Over amorphous materials of all sorts, they were 1% high and 2% for 50 bond lengths, and 1% high and 13% for 53 coordination numbers. No formation energy or thermal conductivity was compared.", "properties": {"density": {"bar": "met", "least_change_taken_as_resolved": "12%"}, "Young's modulus": {"bar": "missed, with an error in a change of 21% (23% among films), against a bar of 11% and 64% for predicting no change", "least_change_taken_as_resolved": "26%"}, "refractive index": {"bar": "missed, with an error in a change of 4.1% among films, against a bar of 3.5% and 19% for predicting no change", "least_change_taken_as_resolved": "7%"}, "dielectric constant κ": {"bar": "missed, with an error in a change of 37% (45% among films), against a bar of 15% and 90% for predicting no change", "least_change_taken_as_resolved": "45%"}, "Tauc gap": {"bar": "missed, with an error in a change of 23%, against a bar of 9% and 39% for predicting no change", "least_change_taken_as_resolved": "26%"}, "mean bond length": {"bar": "missed, with an error in a change of 2.7% among films, against a bar of 2% and 22% for predicting no change", "least_change_taken_as_resolved": "4%"}, "mean coordination number": {"bar": "missed, with an error in a change of 13% (15% among films), against a bar of 10% and 69% for predicting no change", "least_change_taken_as_resolved": "17%"}}}, "atoms_in_the_cell": {"La": 5, "N": 43, "O": 15, "Si": 36}, "density_g_per_cm3": 3.476, "youngs_modulus_gpa": 176.41, "mean_coordination": 4.341, "mean_bond_length_angstrom": 1.892, "formation_energy_ev_per_atom": -1.641, "static_dielectric_constant": 9.421, "refractive_index": 1.962, "tauc_gap_ev": 4.714, "bulk_modulus_gpa": 123.753, "shear_modulus_gpa": 69.87, "electronic_dielectric_constant": 3.751, "hse06_gap_between_levels_at_gamma_ev": 4.299, "failures": [], "structure_from_the_learned_potential": {"cubic_cell_side_angstrom": 10.672, "positions_angstrom": {"La": [[5.414, 3.846, 5.621], [2.084, 9.756, 10.359], [1.638, 6.394, 7.902], [8.198, 2.621, 2.354], [8.284, 7.997, 6.68]], "N": [[6.579, 2.692, 9.526], [5.957, 8.018, 5.461], [2.372, 1.452, 9.959], [8.241, 0.478, 10.097], [10.397, 0.17, 8.425], [8.465, 10.564, 2.099], [6.547, 4.24, 1.157], [10.141, 9.211, 3.379], [8.408, 2.28, 8.003], [4.671, 10.468, 5.866], [7.541, 6.74, 0.281], [6.654, 5.201, 3.734], [2.203, 2.891, 1.908], [2.773, 4.966, 5.478], [6.912, 4.788, 7.645], [7.684, 7.85, 2.892], [0.2, 2.938, 8.939], [8.99, 5.299, 2.189], [3.712, 6.997, 4.126], [10.443, 1.66, 6.186], [1.906, 2.189, 4.643], [2.046, 2.661, 7.086], [8.728, 8.67, 9.027], [6.677, 9.044, 0.399], [10.458, 9.153, 6.085], [10.456, 3.126, 3.285], [2.015, 10.615, 6.858], [8.885, 6.404, 4.905], [10.539, 9.786, 0.385], [0.093, 4.3, 5.623], [2.21, 9.654, 4.353], [6.157, 1.148, 1.066], [8.692, 4.379, 9.974], [2.92, 8.588, 1.814], [1.512, 5.334, 2.86], [4.921, 9.628, 3.241], [5.991, 1.661, 3.623], [7.438, 10.142, 4.659], [0.941, 7.031, 4.894], [3.568, 0.657, 1.9], [4.269, 3.069, 0.303], [8.353, 2.445, 4.611], [5.313, 6.842, 1.849]], "O": [[3.012, 5.316, 0.639], [3.332, 8.208, 6.466], [6.443, 7.396, 8.564], [2.682, 4.113, 9.044], [0.48, 5.645, 9.588], [1.273, 8.657, 8.474], [4.858, 5.454, 9.425], [0.666, 0.735, 2.413], [4.55, 2.323, 7.22], [10.189, 6.454, 7.131], [4.774, 6.098, 6.855], [0.091, 4.004, 0.85], [6.169, 0.306, 8.248], [4.205, 4.498, 2.806], [6.597, 1.578, 6.181]], "Si": [[1.763, 3.692, 5.734], [5.313, 0.964, 6.982], [1.481, 1.387, 6.119], [7.206, 1.23, 4.745], [9.91, 2.883, 5.036], [3.098, 9.91, 2.87], [3.789, 4.495, 10.149], [4.502, 7.277, 5.692], [7.691, 3.723, 8.689], [2.747, 4.493, 2.026], [10.322, 5.989, 5.578], [10.417, 4.276, 9.932], [10.018, 1.805, 7.892], [1.194, 2.16, 3.071], [10.233, 10.235, 1.966], [6.757, 7.7, 1.468], [5.642, 5.191, 2.413], [8.019, 5.19, 0.647], [10.623, 4.633, 2.352], [5.812, 5.918, 8.166], [5.779, 9.534, 4.826], [2.224, 6.086, 4.3], [7.321, 1.29, 8.909], [1.914, 2.658, 8.791], [5.214, 0.695, 2.494], [9.518, 10.026, 9.681], [7.423, 7.999, 9.792], [0.597, 9.731, 7.411], [5.903, 2.771, 0.347], [7.341, 10.587, 0.733], [8.039, 6.182, 3.524], [3.042, 1.941, 0.766], [4.161, 7.791, 2.649], [0.58, 8.752, 4.65], [8.393, 9.346, 3.381], [3.098, 9.75, 5.883]]}}, "structure_relaxed_by_dft": {"cubic_cell_side_angstrom": 10.677, "positions_angstrom": {"La": [[5.435, 3.849, 5.619], [2.14, 9.734, 10.366], [1.625, 6.4, 7.894], [8.201, 2.621, 2.336], [8.295, 8.024, 6.691]], "N": [[6.579, 2.695, 9.542], [5.964, 8.015, 5.475], [2.377, 1.451, 9.96], [8.248, 0.484, 10.109], [10.38, 0.171, 8.412], [8.474, 10.551, 2.087], [6.551, 4.25, 1.152], [10.155, 9.208, 3.376], [8.404, 2.288, 8.016], [4.675, 10.469, 5.863], [7.541, 6.748, 0.287], [6.653, 5.208, 3.731], [2.193, 2.894, 1.903], [2.783, 4.975, 5.489], [6.905, 4.792, 7.646], [7.68, 7.849, 2.886], [0.202, 2.94, 8.933], [8.996, 5.299, 2.193], [3.711, 7.0, 4.13], [10.44, 1.662, 6.185], [1.905, 2.193, 4.643], [2.056, 2.656, 7.085], [8.724, 8.683, 9.037], [6.661, 9.055, 0.395], [10.47, 9.157, 6.087], [10.458, 3.124, 3.288], [2.019, 10.622, 6.86], [8.887, 6.433, 4.9], [10.569, 9.806, 0.374], [0.096, 4.312, 5.617], [2.216, 9.65, 4.356], [6.163, 1.157, 1.08], [8.694, 4.388, 9.973], [2.923, 8.601, 1.815], [1.508, 5.334, 2.863], [4.938, 9.651, 3.242], [6.005, 1.668, 3.639], [7.453, 10.138, 4.653], [0.941, 7.031, 4.911], [3.572, 0.665, 1.907], [4.265, 3.077, 0.31], [8.355, 2.465, 4.61], [5.305, 6.84, 1.843]], "O": [[3.015, 5.331, 0.643], [3.336, 8.212, 6.477], [6.433, 7.407, 8.578], [2.689, 4.114, 9.046], [0.487, 5.643, 9.592], [1.277, 8.667, 8.489], [4.849, 5.484, 9.435], [0.674, 0.725, 2.417], [4.582, 2.334, 7.19], [10.168, 6.456, 7.134], [4.767, 6.108, 6.873], [0.074, 3.984, 0.846], [6.149, 0.305, 8.277], [4.208, 4.494, 2.804], [6.639, 1.521, 6.201]], "Si": [[1.774, 3.697, 5.74], [5.324, 0.952, 6.976], [1.478, 1.388, 6.115], [7.231, 1.23, 4.748], [9.918, 2.894, 5.034], [3.107, 9.921, 2.878], [3.788, 4.504, 10.157], [4.502, 7.276, 5.696], [7.684, 3.728, 8.697], [2.743, 4.494, 2.029], [10.318, 5.997, 5.576], [10.419, 4.271, 9.929], [10.012, 1.809, 7.886], [1.191, 2.16, 3.068], [10.246, 10.227, 1.96], [6.742, 7.711, 1.469], [5.645, 5.188, 2.407], [8.031, 5.2, 0.645], [10.628, 4.627, 2.347], [5.809, 5.925, 8.172], [5.795, 9.529, 4.83], [2.218, 6.085, 4.308], [7.319, 1.294, 8.924], [1.915, 2.657, 8.788], [5.216, 0.704, 2.51], [9.533, 10.034, 9.69], [7.426, 8.008, 9.805], [0.6, 9.747, 7.414], [5.897, 2.782, 0.355], [7.342, 10.596, 0.733], [8.038, 6.187, 3.525], [3.036, 1.943, 0.766], [4.142, 7.768, 2.644], [0.588, 8.753, 4.653], [8.404, 9.334, 3.381], [3.098, 9.758, 5.883]]}}, "run_times": ["melt and quench on the learned potential PET-MAD-S 1.6 (with VASP's single points, to correct its pressure), 6 runs (99 to 101 atoms): 2,771 to 4,846 s each on 4 vCPUs (Intel Xeon).", "r²SCAN+rVV10 relaxation in VASP, 6 runs (99 to 101 atoms): 236 to 537 s each on 16 vCPUs (AMD EPYC, Intel Xeon).", "r²SCAN response to a field in VASP, 4 runs (99 to 101 atoms): 1,617 to 1,818 s each on 16 vCPUs (AMD EPYC, Intel Xeon).", "r²SCAN+rVV10 force constants in VASP, 4 runs (99 to 101 atoms): 341 to 1,579 s each on 16 vCPUs (AMD EPYC, Intel Xeon).", "r²SCAN+rVV10 elastic constants in VASP, 6 runs (99 to 101 atoms): 540 to 932 s each on 16 vCPUs (AMD EPYC, Intel Xeon).", "HSE06 levels in VASP, 4 runs (99 to 101 atoms): 170 to 197 s each on 16 vCPUs (AMD EPYC, Intel Xeon).", "r²SCAN optical spectrum in VASP, 4 runs (99 to 101 atoms): 353 to 782 s each on 16 vCPUs (AMD EPYC, Intel Xeon)."]}